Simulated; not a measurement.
{"series": "A molecule breaks one of a surface atom's bonds (the proton's relay: none; the surface: Si(111), with one H on each top Si atom; the site: 1; the bond: to *Si (a back bond); the atom's end groups: H; the atom's bonds to the solid: 3)", "what_changes": "the etchant", "about": "These values are gathered from the members' own records, and the series may have further members that aren't given here. A pair of members is compared in the methods that have both. The methods disagree on it if two put it in opposite orders, each by more than any stated margin, and it's otherwise too close to tell if one is within that margin. Signs are counted likewise. A percentage is null where the mean size is within the margin. Agreement between methods doesn't show that they're right.", "quantities": [{"quantity": "the barrier from the lowest earlier minimum on the surface to the saddle, in eV", "methods_and_checks": [{"for": ["Br₂", "HBr", "HCl", "HF", "H₂", "H₂O", "NH₃"], "about": "Plane-wave PAW DFT on slabs in the DFT code, with no zero-point terms. A learned potential proposed the structures, r²SCAN+rVV10 converged them, and any other method is a single point on those. Where 17 saddles from the same search were set against experiments, mostly for small molecules on silicon and metals, r²SCAN+rVV10's energy from the gas was off by 0.38 eV on average (70% of their mean size), and too low in 16. Against seven measured activation energies of eliminations from silanes, halodisilanes and germanes in the gas, r²SCAN+rVV10 with zero-point terms was off by 0.18 eV on average (8%), and missed our mark on the changes between like reactions (0.28 eV off, or about 100% of their mean size). On those molecules ωB97M-V (7%) and CCSD(T) (5%) met our marks. The highest step of one atom's removal didn't predict the measured activation energies of eight whole etches of Si and SiO₂, and missed our mark. Three of those, all by halogens or their atoms, had a stage for which no path to a stable product was found, and the other five were off by 0.8 eV on average (about 80%). RPBE has no dispersion term, so can put a state that dispersion binds, as it does a large adsorbed molecule, far too high. The methods' agreement is therefore also counted without it. A value “on a cluster” is a hybrid's on the slab, corrected to the named method on a cluster that is cut from it, and so isn't independent of that hybrid's."}, {"for": ["Cl₂", "F₂", "H₂O₂"], "about": "Plane-wave PAW DFT on slabs in the DFT code, with no zero-point terms. A learned potential proposed the structures, r²SCAN+rVV10 converged them, and any other method is a single point on those. Where 17 saddles from the same search were set against experiments, mostly for small molecules on silicon and metals, r²SCAN+rVV10's energy from the gas was off by 0.38 eV on average (70% of their mean size), and too low in 16. Against seven measured activation energies of eliminations from silanes, halodisilanes and germanes in the gas, r²SCAN+rVV10 with zero-point terms was off by 0.18 eV on average (8%), and missed our mark on the changes between like reactions (0.28 eV off, or about 100% of their mean size). On those molecules ωB97M-V (7%) and CCSD(T) (5%) met our marks. The highest step of one atom's removal didn't predict the measured activation energies of eight whole etches of Si and SiO₂, and missed our mark. Three of those, all by halogens or their atoms, had a stage for which no path to a stable product was found, and the other five were off by 0.8 eV on average (about 80%). RPBE has no dispersion term, so can put a state that dispersion binds, as it does a large adsorbed molecule, far too high. The methods' agreement is therefore also counted without it."}], "members": [{"member": "Br₂", "note": "Its own record lists a doubt. In its product one of the etchant's halogens bridges two atoms.", "r²SCAN+rVV10": 0.91, "HSE06-D3(BJ)": 1.04, "rev-vdW-DF2": 0.85, "RPBE": 1.09, "ωB97M-V on a cluster": 1.19}, {"member": "Cl₂", "note": "No path was found. A search for the etchant's first reaction there has a record of its own. In its product one of the etchant's halogens bridges two atoms."}, {"member": "F₂", "note": "No path was found. A search for the etchant's first reaction there has a record of its own. In the surface after the step F74 lies 1.7 Å under Si46, where it may not get directly from the gas."}, {"member": "HBr", "r²SCAN+rVV10": 1.55, "CCSD(T) on a cluster": 1.83, "HSE06-D3(BJ)": 1.64, "rev-vdW-DF2": 1.47, "RPBE": 1.83, "ωB97M-V": 1.74}, {"member": "HCl", "r²SCAN+rVV10": 1.73, "CCSD(T) on a cluster": 2.02, "HSE06-D3(BJ)": 1.85, "rev-vdW-DF2": 1.63, "RPBE": 1.99, "ωB97M-V": 1.91}, {"member": "HF", "r²SCAN+rVV10": 1.81, "CCSD(T) on a cluster": 2.21, "HSE06-D3(BJ)": 2.02, "rev-vdW-DF2": 1.76, "RPBE": 1.95, "ωB97M-V": 2.06}, {"member": "H₂", "r²SCAN+rVV10": 2.76, "CCSD(T) on a cluster": 3.14, "HSE06-D3(BJ)": 2.82, "rev-vdW-DF2": 2.73, "RPBE": 2.9, "ωB97M-V": 3.06}, {"member": "H₂O", "r²SCAN+rVV10": 1.76, "CCSD(T) on a cluster": 2.05, "HSE06-D3(BJ)": 1.86, "rev-vdW-DF2": 1.73, "RPBE": 2.0, "ωB97M-V": 1.92}, {"member": "H₂O₂", "note": "No path was found. A search for the etchant's first reaction there has a record of its own."}, {"member": "NH₃", "r²SCAN+rVV10": 1.78, "CCSD(T) on a cluster": 2.01, "HSE06-D3(BJ)": 1.83, "rev-vdW-DF2": 1.74, "RPBE": 2.07, "ωB97M-V": 1.93}], "agreement": {"margin": 0.03, "all methods but RPBE and ωB97M-V on a cluster and CCSD(T) on a cluster": {"on_each_member's_sign": {"agree": 7, "disagree": 0}, "on_each_pair's_order": {"agree": 16, "disagree": 0, "too_close_to_tell": 5}}, "all methods": {"on_each_member's_sign": {"agree": 7, "disagree": 0}, "on_each_pair's_order": {"agree": 15, "disagree": 4, "too_close_to_tell": 2}}, "HSE06-D3(BJ) against r²SCAN+rVV10": {"on_each_member's_sign": {"agree": 7, "disagree": 0}, "on_each_pair's_order": {"agree": 17, "disagree": 0, "too_close_to_tell": 4}, "mean_difference": 0.109, "mean_absolute_difference_as_percent_of_the_mean_size": 6.2, "mean_absolute_difference_in_changes_between_members_as_percent_of_their_mean_size": 10.6}, "rev-vdW-DF2 against r²SCAN+rVV10": {"on_each_member's_sign": {"agree": 7, "disagree": 0}, "on_each_pair's_order": {"agree": 17, "disagree": 0, "too_close_to_tell": 4}, "mean_difference": -0.0557, "mean_absolute_difference_as_percent_of_the_mean_size": 3.2, "mean_absolute_difference_in_changes_between_members_as_percent_of_their_mean_size": 5.4}, "ωB97M-V against r²SCAN+rVV10": {"on_each_member's_sign": {"agree": 6, "disagree": 0}, "on_each_pair's_order": {"agree": 11, "disagree": 0, "too_close_to_tell": 4}, "mean_difference": 0.205, "mean_absolute_difference_as_percent_of_the_mean_size": 10.8, "mean_absolute_difference_in_changes_between_members_as_percent_of_their_mean_size": 16.3}, "RPBE against r²SCAN+rVV10": {"on_each_member's_sign": {"agree": 7, "disagree": 0}, "on_each_pair's_order": {"agree": 16, "disagree": 2, "too_close_to_tell": 3}, "mean_difference": 0.219, "mean_absolute_difference_as_percent_of_the_mean_size": 12.4, "mean_absolute_difference_in_changes_between_members_as_percent_of_their_mean_size": 13.2}, "CCSD(T) on a cluster against r²SCAN+rVV10": {"on_each_member's_sign": {"agree": 6, "disagree": 0}, "on_each_pair's_order": {"agree": 11, "disagree": 0, "too_close_to_tell": 4}, "mean_difference": 0.312, "mean_absolute_difference_as_percent_of_the_mean_size": 16.4, "mean_absolute_difference_in_changes_between_members_as_percent_of_their_mean_size": 18.2}}}, {"quantity": "the largest rise on the whole way from the reactants to the products, any desorption included, in eV", "methods_and_checks": [{"for": ["Br₂", "HBr", "HCl", "HF", "H₂", "H₂O", "NH₃"], "about": "Plane-wave PAW DFT on slabs in the DFT code, with no zero-point terms. A learned potential proposed the structures, r²SCAN+rVV10 converged them, and any other method is a single point on those. Where 17 saddles from the same search were set against experiments, mostly for small molecules on silicon and metals, r²SCAN+rVV10's energy from the gas was off by 0.38 eV on average (70% of their mean size), and too low in 16. Against seven measured activation energies of eliminations from silanes, halodisilanes and germanes in the gas, r²SCAN+rVV10 with zero-point terms was off by 0.18 eV on average (8%), and missed our mark on the changes between like reactions (0.28 eV off, or about 100% of their mean size). On those molecules ωB97M-V (7%) and CCSD(T) (5%) met our marks. The highest step of one atom's removal didn't predict the measured activation energies of eight whole etches of Si and SiO₂, and missed our mark. Three of those, all by halogens or their atoms, had a stage for which no path to a stable product was found, and the other five were off by 0.8 eV on average (about 80%). RPBE has no dispersion term, so can put a state that dispersion binds, as it does a large adsorbed molecule, far too high. The methods' agreement is therefore also counted without it. A value “on a cluster” is a hybrid's on the slab, corrected to the named method on a cluster that is cut from it, and so isn't independent of that hybrid's."}, {"for": ["Cl₂", "F₂", "H₂O₂"], "about": "Plane-wave PAW DFT on slabs in the DFT code, with no zero-point terms. A learned potential proposed the structures, r²SCAN+rVV10 converged them, and any other method is a single point on those. Where 17 saddles from the same search were set against experiments, mostly for small molecules on silicon and metals, r²SCAN+rVV10's energy from the gas was off by 0.38 eV on average (70% of their mean size), and too low in 16. Against seven measured activation energies of eliminations from silanes, halodisilanes and germanes in the gas, r²SCAN+rVV10 with zero-point terms was off by 0.18 eV on average (8%), and missed our mark on the changes between like reactions (0.28 eV off, or about 100% of their mean size). On those molecules ωB97M-V (7%) and CCSD(T) (5%) met our marks. The highest step of one atom's removal didn't predict the measured activation energies of eight whole etches of Si and SiO₂, and missed our mark. Three of those, all by halogens or their atoms, had a stage for which no path to a stable product was found, and the other five were off by 0.8 eV on average (about 80%). RPBE has no dispersion term, so can put a state that dispersion binds, as it does a large adsorbed molecule, far too high. The methods' agreement is therefore also counted without it."}], "members": [{"member": "Br₂", "note": "Its own record lists a doubt. In its product one of the etchant's halogens bridges two atoms.", "r²SCAN+rVV10": 0.91, "HSE06-D3(BJ)": 1.04, "rev-vdW-DF2": 0.85, "RPBE": 1.32, "ωB97M-V on a cluster": 1.19}, {"member": "Cl₂", "note": "No path was found. A search for the etchant's first reaction there has a record of its own. In its product one of the etchant's halogens bridges two atoms."}, {"member": "F₂", "note": "No path was found. A search for the etchant's first reaction there has a record of its own. In the surface after the step F74 lies 1.7 Å under Si46, where it may not get directly from the gas."}, {"member": "HBr", "r²SCAN+rVV10": 1.55, "CCSD(T) on a cluster": 1.83, "HSE06-D3(BJ)": 1.64, "rev-vdW-DF2": 1.47, "RPBE": 1.88, "ωB97M-V": 1.74}, {"member": "HCl", "r²SCAN+rVV10": 1.73, "CCSD(T) on a cluster": 2.02, "HSE06-D3(BJ)": 1.85, "rev-vdW-DF2": 1.63, "RPBE": 2.03, "ωB97M-V": 1.91}, {"member": "HF", "r²SCAN+rVV10": 1.81, "CCSD(T) on a cluster": 2.21, "HSE06-D3(BJ)": 2.02, "rev-vdW-DF2": 1.76, "RPBE": 1.95, "ωB97M-V": 2.06}, {"member": "H₂", "r²SCAN+rVV10": 2.76, "CCSD(T) on a cluster": 3.14, "HSE06-D3(BJ)": 2.82, "rev-vdW-DF2": 2.73, "RPBE": 2.9, "ωB97M-V": 3.06}, {"member": "H₂O", "r²SCAN+rVV10": 1.76, "CCSD(T) on a cluster": 2.05, "HSE06-D3(BJ)": 1.86, "rev-vdW-DF2": 1.73, "RPBE": 2.09, "ωB97M-V": 1.92}, {"member": "H₂O₂", "note": "No path was found. A search for the etchant's first reaction there has a record of its own."}, {"member": "NH₃", "r²SCAN+rVV10": 1.78, "CCSD(T) on a cluster": 2.01, "HSE06-D3(BJ)": 1.83, "rev-vdW-DF2": 1.74, "RPBE": 2.16, "ωB97M-V": 1.93}], "agreement": {"margin": 0.03, "all methods but RPBE and ωB97M-V on a cluster and CCSD(T) on a cluster": {"on_each_member's_sign": {"agree": 7, "disagree": 0}, "on_each_pair's_order": {"agree": 16, "disagree": 0, "too_close_to_tell": 5}}, "all methods": {"on_each_member's_sign": {"agree": 7, "disagree": 0}, "on_each_pair's_order": {"agree": 15, "disagree": 4, "too_close_to_tell": 2}}, "HSE06-D3(BJ) against r²SCAN+rVV10": {"on_each_member's_sign": {"agree": 7, "disagree": 0}, "on_each_pair's_order": {"agree": 17, "disagree": 0, "too_close_to_tell": 4}, "mean_difference": 0.109, "mean_absolute_difference_as_percent_of_the_mean_size": 6.2, "mean_absolute_difference_in_changes_between_members_as_percent_of_their_mean_size": 10.6}, "rev-vdW-DF2 against r²SCAN+rVV10": {"on_each_member's_sign": {"agree": 7, "disagree": 0}, "on_each_pair's_order": {"agree": 17, "disagree": 0, "too_close_to_tell": 4}, "mean_difference": -0.0557, "mean_absolute_difference_as_percent_of_the_mean_size": 3.2, "mean_absolute_difference_in_changes_between_members_as_percent_of_their_mean_size": 5.4}, "ωB97M-V against r²SCAN+rVV10": {"on_each_member's_sign": {"agree": 6, "disagree": 0}, "on_each_pair's_order": {"agree": 11, "disagree": 0, "too_close_to_tell": 4}, "mean_difference": 0.205, "mean_absolute_difference_as_percent_of_the_mean_size": 10.8, "mean_absolute_difference_in_changes_between_members_as_percent_of_their_mean_size": 16.3}, "RPBE against r²SCAN+rVV10": {"on_each_member's_sign": {"agree": 7, "disagree": 0}, "on_each_pair's_order": {"agree": 16, "disagree": 2, "too_close_to_tell": 3}, "mean_difference": 0.29, "mean_absolute_difference_as_percent_of_the_mean_size": 16.5, "mean_absolute_difference_in_changes_between_members_as_percent_of_their_mean_size": 21.6}, "CCSD(T) on a cluster against r²SCAN+rVV10": {"on_each_member's_sign": {"agree": 6, "disagree": 0}, "on_each_pair's_order": {"agree": 11, "disagree": 0, "too_close_to_tell": 4}, "mean_difference": 0.312, "mean_absolute_difference_as_percent_of_the_mean_size": 16.4, "mean_absolute_difference_in_changes_between_members_as_percent_of_their_mean_size": 18.2}}}, {"quantity": "the saddle's energy from the gas, in eV", "methods_and_checks": [{"for": ["Br₂", "HBr", "HCl", "HF", "H₂", "H₂O", "NH₃"], "about": "Plane-wave PAW DFT on slabs in the DFT code, with no zero-point terms. A learned potential proposed the structures, r²SCAN+rVV10 converged them, and any other method is a single point on those. Where 17 saddles from the same search were set against experiments, mostly for small molecules on silicon and metals, r²SCAN+rVV10's energy from the gas was off by 0.38 eV on average (70% of their mean size), and too low in 16. Against seven measured activation energies of eliminations from silanes, halodisilanes and germanes in the gas, r²SCAN+rVV10 with zero-point terms was off by 0.18 eV on average (8%), and missed our mark on the changes between like reactions (0.28 eV off, or about 100% of their mean size). On those molecules ωB97M-V (7%) and CCSD(T) (5%) met our marks. The highest step of one atom's removal didn't predict the measured activation energies of eight whole etches of Si and SiO₂, and missed our mark. Three of those, all by halogens or their atoms, had a stage for which no path to a stable product was found, and the other five were off by 0.8 eV on average (about 80%). RPBE has no dispersion term, so can put a state that dispersion binds, as it does a large adsorbed molecule, far too high. The methods' agreement is therefore also counted without it. A value “on a cluster” is a hybrid's on the slab, corrected to the named method on a cluster that is cut from it, and so isn't independent of that hybrid's."}, {"for": ["Cl₂", "F₂", "H₂O₂"], "about": "Plane-wave PAW DFT on slabs in the DFT code, with no zero-point terms. A learned potential proposed the structures, r²SCAN+rVV10 converged them, and any other method is a single point on those. Where 17 saddles from the same search were set against experiments, mostly for small molecules on silicon and metals, r²SCAN+rVV10's energy from the gas was off by 0.38 eV on average (70% of their mean size), and too low in 16. Against seven measured activation energies of eliminations from silanes, halodisilanes and germanes in the gas, r²SCAN+rVV10 with zero-point terms was off by 0.18 eV on average (8%), and missed our mark on the changes between like reactions (0.28 eV off, or about 100% of their mean size). On those molecules ωB97M-V (7%) and CCSD(T) (5%) met our marks. The highest step of one atom's removal didn't predict the measured activation energies of eight whole etches of Si and SiO₂, and missed our mark. Three of those, all by halogens or their atoms, had a stage for which no path to a stable product was found, and the other five were off by 0.8 eV on average (about 80%). RPBE has no dispersion term, so can put a state that dispersion binds, as it does a large adsorbed molecule, far too high. The methods' agreement is therefore also counted without it."}], "members": [{"member": "Br₂", "note": "Its own record lists a doubt. In its product one of the etchant's halogens bridges two atoms.", "r²SCAN+rVV10": 0.61, "HSE06-D3(BJ)": 0.68, "rev-vdW-DF2": 0.53, "RPBE": 1.19, "ωB97M-V on a cluster": 1.01}, {"member": "Cl₂", "note": "No path was found. A search for the etchant's first reaction there has a record of its own. In its product one of the etchant's halogens bridges two atoms."}, {"member": "F₂", "note": "No path was found. A search for the etchant's first reaction there has a record of its own. In the surface after the step F74 lies 1.7 Å under Si46, where it may not get directly from the gas."}, {"member": "HBr", "r²SCAN+rVV10": 1.42, "CCSD(T) on a cluster": 1.69, "HSE06-D3(BJ)": 1.44, "rev-vdW-DF2": 1.32, "RPBE": 1.88, "ωB97M-V": 1.61}, {"member": "HCl", "r²SCAN+rVV10": 1.61, "CCSD(T) on a cluster": 1.9, "HSE06-D3(BJ)": 1.68, "rev-vdW-DF2": 1.49, "RPBE": 2.03, "ωB97M-V": 1.79}, {"member": "HF", "r²SCAN+rVV10": 1.67, "CCSD(T) on a cluster": 2.12, "HSE06-D3(BJ)": 1.88, "rev-vdW-DF2": 1.63, "RPBE": 1.98, "ωB97M-V": 1.95}, {"member": "H₂", "r²SCAN+rVV10": 2.75, "CCSD(T) on a cluster": 3.11, "HSE06-D3(BJ)": 2.78, "rev-vdW-DF2": 2.7, "RPBE": 2.9, "ωB97M-V": 3.04}, {"member": "H₂O", "r²SCAN+rVV10": 1.65, "CCSD(T) on a cluster": 1.94, "HSE06-D3(BJ)": 1.75, "rev-vdW-DF2": 1.63, "RPBE": 2.09, "ωB97M-V": 1.81}, {"member": "H₂O₂", "note": "No path was found. A search for the etchant's first reaction there has a record of its own."}, {"member": "NH₃", "r²SCAN+rVV10": 1.67, "CCSD(T) on a cluster": 1.89, "HSE06-D3(BJ)": 1.71, "rev-vdW-DF2": 1.63, "RPBE": 2.16, "ωB97M-V": 1.79}], "agreement": {"margin": 0.03, "all methods but RPBE and ωB97M-V on a cluster and CCSD(T) on a cluster": {"on_each_member's_sign": {"agree": 7, "disagree": 0}, "on_each_pair's_order": {"agree": 16, "disagree": 0, "too_close_to_tell": 5}}, "all methods": {"on_each_member's_sign": {"agree": 7, "disagree": 0}, "on_each_pair's_order": {"agree": 15, "disagree": 4, "too_close_to_tell": 2}}, "HSE06-D3(BJ) against r²SCAN+rVV10": {"on_each_member's_sign": {"agree": 7, "disagree": 0}, "on_each_pair's_order": {"agree": 17, "disagree": 0, "too_close_to_tell": 4}, "mean_difference": 0.0771, "mean_absolute_difference_as_percent_of_the_mean_size": 4.7, "mean_absolute_difference_in_changes_between_members_as_percent_of_their_mean_size": 10.6}, "rev-vdW-DF2 against r²SCAN+rVV10": {"on_each_member's_sign": {"agree": 7, "disagree": 0}, "on_each_pair's_order": {"agree": 18, "disagree": 0, "too_close_to_tell": 3}, "mean_difference": -0.0643, "mean_absolute_difference_as_percent_of_the_mean_size": 4.0, "mean_absolute_difference_in_changes_between_members_as_percent_of_their_mean_size": 6.6}, "ωB97M-V against r²SCAN+rVV10": {"on_each_member's_sign": {"agree": 6, "disagree": 0}, "on_each_pair's_order": {"agree": 10, "disagree": 0, "too_close_to_tell": 5}, "mean_difference": 0.203, "mean_absolute_difference_as_percent_of_the_mean_size": 11.3, "mean_absolute_difference_in_changes_between_members_as_percent_of_their_mean_size": 17.8}, "RPBE against r²SCAN+rVV10": {"on_each_member's_sign": {"agree": 7, "disagree": 0}, "on_each_pair's_order": {"agree": 17, "disagree": 1, "too_close_to_tell": 3}, "mean_difference": 0.407, "mean_absolute_difference_as_percent_of_the_mean_size": 25.0, "mean_absolute_difference_in_changes_between_members_as_percent_of_their_mean_size": 24.2}, "CCSD(T) on a cluster against r²SCAN+rVV10": {"on_each_member's_sign": {"agree": 6, "disagree": 0}, "on_each_pair's_order": {"agree": 11, "disagree": 0, "too_close_to_tell": 4}, "mean_difference": 0.313, "mean_absolute_difference_as_percent_of_the_mean_size": 17.5, "mean_absolute_difference_in_changes_between_members_as_percent_of_their_mean_size": 20.7}}}, {"quantity": "the adsorption energy, in eV", "methods_and_checks": [{"for": ["Br₂", "HBr", "HCl", "HF", "H₂", "H₂O", "NH₃"], "about": "Plane-wave PAW DFT on slabs in the DFT code, with no zero-point terms. A learned potential proposed the structures, r²SCAN+rVV10 converged them, and any other method is a single point on those. Where 17 saddles from the same search were set against experiments, mostly for small molecules on silicon and metals, r²SCAN+rVV10's energy from the gas was off by 0.38 eV on average (70% of their mean size), and too low in 16. Against seven measured activation energies of eliminations from silanes, halodisilanes and germanes in the gas, r²SCAN+rVV10 with zero-point terms was off by 0.18 eV on average (8%), and missed our mark on the changes between like reactions (0.28 eV off, or about 100% of their mean size). On those molecules ωB97M-V (7%) and CCSD(T) (5%) met our marks. The highest step of one atom's removal didn't predict the measured activation energies of eight whole etches of Si and SiO₂, and missed our mark. Three of those, all by halogens or their atoms, had a stage for which no path to a stable product was found, and the other five were off by 0.8 eV on average (about 80%). RPBE has no dispersion term, so can put a state that dispersion binds, as it does a large adsorbed molecule, far too high. The methods' agreement is therefore also counted without it. A value “on a cluster” is a hybrid's on the slab, corrected to the named method on a cluster that is cut from it, and so isn't independent of that hybrid's."}, {"for": ["Cl₂", "H₂O₂"], "about": "Plane-wave PAW DFT on slabs in the DFT code, with no zero-point terms. A learned potential proposed the structures, r²SCAN+rVV10 converged them, and any other method is a single point on those. Where 17 saddles from the same search were set against experiments, mostly for small molecules on silicon and metals, r²SCAN+rVV10's energy from the gas was off by 0.38 eV on average (70% of their mean size), and too low in 16. Against seven measured activation energies of eliminations from silanes, halodisilanes and germanes in the gas, r²SCAN+rVV10 with zero-point terms was off by 0.18 eV on average (8%), and missed our mark on the changes between like reactions (0.28 eV off, or about 100% of their mean size). On those molecules ωB97M-V (7%) and CCSD(T) (5%) met our marks. The highest step of one atom's removal didn't predict the measured activation energies of eight whole etches of Si and SiO₂, and missed our mark. Three of those, all by halogens or their atoms, had a stage for which no path to a stable product was found, and the other five were off by 0.8 eV on average (about 80%). RPBE has no dispersion term, so can put a state that dispersion binds, as it does a large adsorbed molecule, far too high. The methods' agreement is therefore also counted without it."}], "members": [{"member": "Br₂", "note": "Its own record lists a doubt. In its product one of the etchant's halogens bridges two atoms.", "r²SCAN+rVV10": -0.3, "HSE06-D3(BJ)": -0.35, "rev-vdW-DF2": -0.32, "RPBE": 0.1, "ωB97M-V on a cluster": -0.18}, {"member": "Cl₂", "note": "Its own record lists a doubt. A search for the etchant's first reaction there has a record of its own. In its product one of the etchant's halogens bridges two atoms.", "r²SCAN+rVV10": -0.23, "HSE06-D3(BJ)": -0.24, "rev-vdW-DF2": -0.25, "RPBE": 0.14}, {"member": "HBr", "r²SCAN+rVV10": -0.13, "CCSD(T) on a cluster": -0.14, "HSE06-D3(BJ)": -0.2, "rev-vdW-DF2": -0.14, "RPBE": 0.05, "ωB97M-V": -0.13}, {"member": "HCl", "r²SCAN+rVV10": -0.12, "CCSD(T) on a cluster": -0.12, "HSE06-D3(BJ)": -0.17, "rev-vdW-DF2": -0.13, "RPBE": 0.04, "ωB97M-V": -0.12}, {"member": "HF", "r²SCAN+rVV10": -0.14, "CCSD(T) on a cluster": -0.1, "HSE06-D3(BJ)": -0.13, "rev-vdW-DF2": -0.13, "RPBE": 0.02, "ωB97M-V": -0.11}, {"member": "H₂", "r²SCAN+rVV10": -0.01, "CCSD(T) on a cluster": -0.03, "HSE06-D3(BJ)": -0.04, "rev-vdW-DF2": -0.03, "RPBE": -0.01, "ωB97M-V": -0.03}, {"member": "H₂O", "r²SCAN+rVV10": -0.11, "CCSD(T) on a cluster": -0.11, "HSE06-D3(BJ)": -0.11, "rev-vdW-DF2": -0.1, "RPBE": 0.09, "ωB97M-V": -0.12}, {"member": "H₂O₂", "note": "Its own record lists a doubt. A search for the etchant's first reaction there has a record of its own.", "r²SCAN+rVV10": -0.2, "HSE06-D3(BJ)": -0.17, "rev-vdW-DF2": -0.17, "RPBE": 0.16, "ωB97M-V": -0.2}, {"member": "NH₃", "r²SCAN+rVV10": -0.11, "CCSD(T) on a cluster": -0.12, "HSE06-D3(BJ)": -0.13, "rev-vdW-DF2": -0.11, "RPBE": 0.09, "ωB97M-V": -0.14}], "agreement": {"margin": 0.03, "all methods but RPBE and ωB97M-V on a cluster and CCSD(T) on a cluster": {"on_each_member's_sign": {"agree": 8, "disagree": 0, "too_close_to_tell": 1}, "on_each_pair's_order": {"agree": 23, "disagree": 0, "too_close_to_tell": 13}}, "all methods": {"on_each_member's_sign": {"agree": 0, "disagree": 7, "too_close_to_tell": 2}, "on_each_pair's_order": {"agree": 2, "disagree": 20, "too_close_to_tell": 14}}, "HSE06-D3(BJ) against r²SCAN+rVV10": {"on_each_member's_sign": {"agree": 8, "disagree": 0, "too_close_to_tell": 1}, "on_each_pair's_order": {"agree": 23, "disagree": 0, "too_close_to_tell": 13}, "mean_difference": -0.0211, "mean_absolute_difference_as_percent_of_the_mean_size": 20.0, "mean_absolute_difference_in_changes_between_members_as_percent_of_their_mean_size": 40.7}, "rev-vdW-DF2 against r²SCAN+rVV10": {"on_each_member's_sign": {"agree": 8, "disagree": 0, "too_close_to_tell": 1}, "on_each_pair's_order": {"agree": 24, "disagree": 0, "too_close_to_tell": 12}, "mean_difference": -0.00333, "mean_absolute_difference_as_percent_of_the_mean_size": 9.6, "mean_absolute_difference_in_changes_between_members_as_percent_of_their_mean_size": 20.9}, "ωB97M-V against r²SCAN+rVV10": {"on_each_member's_sign": {"agree": 6, "disagree": 0, "too_close_to_tell": 1}, "on_each_pair's_order": {"agree": 11, "disagree": 0, "too_close_to_tell": 10}, "mean_difference": -0.00429, "mean_absolute_difference_as_percent_of_the_mean_size": 11.0, "mean_absolute_difference_in_changes_between_members_as_percent_of_their_mean_size": 35.4}, "RPBE against r²SCAN+rVV10": {"on_each_member's_sign": {"agree": 0, "disagree": 7, "too_close_to_tell": 2}, "on_each_pair's_order": {"agree": 2, "disagree": 20, "too_close_to_tell": 14}, "mean_difference": 0.226, "mean_absolute_difference_as_percent_of_the_mean_size": 150.4, "mean_absolute_difference_in_changes_between_members_as_percent_of_their_mean_size": 154.1}, "CCSD(T) on a cluster against r²SCAN+rVV10": {"on_each_member's_sign": {"agree": 5, "disagree": 0, "too_close_to_tell": 1}, "on_each_pair's_order": {"agree": 5, "disagree": 0, "too_close_to_tell": 10}, "mean_difference": 0.0, "mean_absolute_difference_as_percent_of_the_mean_size": 12.9, "mean_absolute_difference_in_changes_between_members_as_percent_of_their_mean_size": 47.2}}}, {"quantity": "the reaction energy, in eV"}]}